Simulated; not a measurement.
{"what": "The least recoil energy that knocks GeH off a surface, as in sputtering and in the ion step of plasma atomic layer etching", "surface": "Si₀.₅Ge₀.₅(100)-(2×1), with one H on each dimer atom", "kick": "It's given to the group GeH, led by its Ge, 25° from the outward normal, towards one azimuth that was drawn at random from those with no atom straight ahead.", "series": "Other records change the material, its ending, the modifier, its coverage, the kicked atoms or the angle.", "method": "Born–Oppenheimer molecular dynamics in plane-wave PAW DFT, with r²SCAN in VASP, a cutoff of 400 eV and no dipole correction. It has a shifted 2×2 mesh, Gaussian smearing of 0.08 eV, whose free energy it follows, and the PAW files Ge, H and Si.", "search": "The kicked atoms are given one common velocity, and the rest start still, at 0 K. Velocity Verlet moves them on VASP's forces, with no thermostat and a time step that keeps each move under about 0.1 Å. As bonds stretch, the electrons are solved again from spin-polarised starts, and a lower state is taken. A trial near the threshold then goes back to about where that state became the lower. The energy that it still gains is added to the outward motion of the kicked atoms and their ligands. A trial ends once the leading atom has turned back, or has come clear, with whatever it carries, by 2.5 Å more than the covalent radii's sum and at least 4 Å, or by 0.8 Å less once it's over the whole slab and pulled by under 0.2 eV/Å. One that does neither in 1.6 ps or 700 steps, or that nears the slab's next image, counts as not leaving. One that is clear counts as leaving if it has energy to spare. That is its kinetic energy along the normal, less the binding that remains and the numerical drift of the total energy, of which a hot molecule, or one with atoms that weren't kicked, is charged only its rise's share. The binding comes from the slab and the fragment calculated apart, each neutral and as it stands. Kicks are tried until one that takes it off and one that doesn't lie within 6%. That assumes that a stronger kick never does less, which can fail where the atom runs into others or can take them with it. Where that seemed likely, a weaker kick was tried too.", "limits": "This is one site and one direction, and counts only the first flight. What leaves is taken to be neutral, and the electrons stay in their lowest state that was found. Their total spin is free to change, which a real flight may be too quick for, and would then cost more. There are no vibrations, which would spread the threshold, and no spin–orbit coupling, which would lower it for a heavy open-shell atom. It isn't the ion energy at which sputtering begins, since an ion passes on only part of its energy, and that has to be turned outwards.", "check_against_measurements": "Three thresholds in r²SCAN were checked against electron-beam damage. A threshold's largest part is the energy to free an atom, which was checked by 24 elements' cohesive energies, without zero-point or spin–orbit terms. In r²SCAN those are a mean of 0.36 eV (6%) off, and the differences between elements 0.51 eV (25%), of which 94% have the right sign. The three thresholds meet the marks that were set beforehand, and those differences miss theirs, of 20%. Neither check has a surface of this sort, so it's unchecked.", "slab": "Ge₂₈H₂₄Si₂₈, over 122 Å². The slab was cut from the bulk crystal, with 7 atomic layers and an H-capped back. The lowest 2 layers and their H are held. The alloy is one random arrangement, with each layer half Ge and every dimer Si–Ge, whereas Ge gathers at a real face. Its lattice is r²SCAN+rVV10's, from our DFT code. Its free atoms were relaxed in r²SCAN in VASP, to a largest force of 0.03 eV/Å.", "threshold_in_r²SCAN": {"eV": 8.1, "between_eV": [8.047, 8.49], "found": "where the spare energy vanishes, by interpolation", "the_Ge_leaves_just_above_it_as": "GeH", "ratio_to_the_frozen_removal_energy": 1.34}, "the_kicked_atoms": {"about": "In r²SCAN, before the kick. Bonds are judged by distance, up to 1.25 times the covalent radii's sum, but none is counted between a compound's cations, and only one for an H on a non-metal. Bader's charges scatter by about 0.1 e between like atoms, and divide a bond between the host's own atoms unreliably.", "kicked_mass_Da": 73.6, "depth_of_the_Ge_under_the_highest_atom_Å": 1.45, "bonds_to_the_rest_Å": {"Ge–Ge": [2.44, 2.45], "Ge–Si": [2.45]}, "bonds_within_the_group_Å": {"Ge–H": [1.54]}, "Bader_charges_e": {"the_kicked_Ge": 0.2, "the_whole_group": -0.08, "mean_of_the_atoms_that_hold_it": {"Ge": -0.21, "Si": 0.81}}, "the_slab's_gap_on_these_k_points_eV": 1.71}, "frozen_removal_energy": {"about": "The energy to take the kicked atoms far away with every atom frozen, theirs and the slab's, as single points on the r²SCAN structure. The slab and the free atoms are each neutral, and each the lowest that a few starting spins led to. The other methods start from r²SCAN's electronic states, and only rVV10 has long-range dispersion. Nothing relaxes, so it's more than a desorption energy.", "eV": {"r²SCAN": 6.03, "r²SCAN+rVV10": 6.19, "PBEsol": 6.09, "RPBE": 5.15, "HSE06": 6.12}, "the_methods": "agree that it costs energy", "spread_eV": 1.04, "spread_%_of_r²SCAN's": 17.2, "moments_in_r²SCAN_μB": {"free GeH": 1, "the slab that is left": 1.0}}, "trials_in_r²SCAN": [{"kick_eV": 8.047, "outcome": "GeH comes clear, but would fall back", "after_fs": 241, "steps_calculated": 210, "highest_rise_of_the_group's_centre_Å": 3.67, "kinetic_energy_along_the_normal_eV": 0.07, "binding_that_remains_eV": 0.14, "spare_eV": -0.06, "gained_by_changes_of_spin_state_eV": 0.04, "drift_of_the_total_energy_%_of_the_kick": -0.4}, {"kick_eV": 8.49, "outcome": "GeH leaves", "after_fs": 228, "steps_calculated": 185, "highest_rise_of_the_group's_centre_Å": 4.37, "kinetic_energy_along_the_normal_eV": 0.5, "binding_that_remains_eV": 0.06, "spare_eV": 0.45, "gained_by_changes_of_spin_state_eV": 0.02, "drift_of_the_total_energy_%_of_the_kick": -0.4}, {"kick_eV": 9.638, "outcome": "GeH leaves", "after_fs": 123, "steps_calculated": 109, "highest_rise_of_the_group's_centre_Å": 3.56, "kinetic_energy_along_the_normal_eV": 1.67, "binding_that_remains_eV": 0.15, "spare_eV": 1.52, "gained_by_changes_of_spin_state_eV": 0.02, "drift_of_the_total_energy_%_of_the_kick": 0.0}], "the_slowest_flight_that_left": {"about": "In r²SCAN, after the kick of 8.49 eV. The rise, the kinetic energy and the pull are along the normal, for the centre of mass of the kicked atoms with any ligands that hung on them, less any that have broken away. Their moment is that within the PAW spheres, which hold only part of it.", "columns": ["fs", "rise_Å", "kinetic_energy_eV", "the_cell's_potential_energy_eV", "pull_back_eV_per_Å", "moment_μB"], "rows": [[12.76, 0.53, 6.11, 1.02, 2.92, 0.0], [25.32, 1.0, 4.49, 2.75, 3.73, 0.0], [42.85, 1.53, 2.78, 4.26, 2.32, 0.0], [62.13, 2.0, 1.85, 4.57, 1.83, 0.0], [87.62, 2.51, 1.17, 5.85, 1.49, 0.25], [119.79, 3.0, 0.79, 6.49, 0.38, 0.27], [156.62, 3.51, 0.65, 6.5, 0.25, 0.35], [196.4, 4.0, 0.54, 6.53, 0.14, 0.37]], "hardest_pull_eV_per_Å": 3.73, "at_a_rise_of_Å": 1.0, "as_GeH_comes_clear": {"angle_from_the_normal_deg": 44, "kinetic_energy_of_its_sideways_motion_eV": 0.45, "kinetic_energy_of_its_rotation_and_vibration_eV": 0.25, "kinetic_energy_of_the_slab_eV": 0.86, "largest_move_of_an_atom_of_the_slab_Å": 1.36}}, "tests_of_the_method": {"The frozen removal energy in r²SCAN on a Γ-centred 3×3 mesh": {"eV": 6.02, "difference_eV": 0.0, "difference_%": 0.0}}, "structure": {"about": "In Å, with atoms counted from 0.", "cell": [[11.067, 0.0, 0.0], [0.0, 11.067, 0.0], [0.0, 0.0, 24.6]], "symbols": ["Si", "Si", "Ge", "Si", "Ge", "Si", "Ge", "Ge", "Ge", "Si", "Ge", "Si", "Si", "Si", "Ge", "Ge", "Si", "Ge", "Ge", "Si", "Ge", "Si", "Si", "Ge", "Si", "Ge", "Si", "Ge", "Si", "Ge", "Ge", "Si", "Ge", "Si", "Si", "Ge", "Si", "Ge", "Ge", "Si", "Ge", "Si", "Si", "Ge", "Ge", "Ge", "Si", "Si", "Si", "Ge", "Si", "Ge", "Si", "Ge", "Si", "Ge", "H", "H", "H", "H", "H", "H", "H", "H", "H", "H", "H", "H", "H", "H", "H", "H", "H", "H", "H", "H", "H", "H", "H", "H"], "positions": [[8.3, 5.533, 2.959], [0.0, 8.3, 2.959], [8.3, 0.0, 2.959], [0.0, 2.767, 2.959], [2.767, 5.533, 2.959], [5.533, 8.3, 2.959], [2.767, 0.0, 2.959], [5.533, 2.767, 2.959], [9.683, 4.15, 4.343], [1.383, 6.917, 4.343], [9.683, 9.683, 4.343], [1.383, 1.383, 4.343], [4.15, 4.15, 4.343], [6.917, 6.917, 4.343], [4.15, 9.683, 4.343], [6.917, 1.383, 4.343], [0.055, 5.512, 5.702], [2.754, 8.278, 5.742], [11.064, 0.047, 5.761], [2.722, 2.809, 5.672], [5.534, 5.534, 5.721], [8.256, 8.3, 5.685], [5.55, 11.046, 5.715], [8.334, 2.74, 5.787], [1.366, 4.125, 7.134], [4.163, 6.92, 7.224], [1.399, 9.705, 7.058], [4.115, 1.384, 6.985], [6.936, 4.166, 7.061], [9.664, 6.899, 6.986], [6.907, 9.665, 7.171], [9.717, 1.401, 7.233], [2.729, 5.491, 8.616], [5.537, 8.306, 8.647], [2.767, 11.056, 8.361], [5.536, 2.775, 8.365], [8.276, 5.544, 8.36], [11.053, 8.326, 8.363], [8.342, 11.059, 8.639], [0.038, 2.762, 8.582], [4.227, 4.078, 9.95], [6.988, 6.837, 9.846], [4.083, 9.777, 9.839], [6.827, 1.436, 9.937], [9.633, 4.238, 9.854], [1.286, 6.985, 9.929], [9.784, 9.611, 9.916], [1.457, 1.285, 9.824], [6.066, 5.081, 11.116], [8.8, 7.782, 11.122], [4.993, 0.453, 11.114], [7.776, 3.325, 11.162], [10.526, 6.05, 11.139], [2.265, 8.878, 11.125], [0.508, 10.594, 11.073], [3.258, 2.177, 11.147], [7.483, 4.721, 2.046], [9.133, 6.326, 2.044], [0.831, 9.102, 2.049], [10.237, 7.505, 2.044], [7.467, 10.225, 2.018], [9.121, 0.841, 2.006], [10.257, 1.954, 2.036], [0.807, 3.582, 2.037], [3.584, 6.371, 2.0], [1.93, 4.685, 2.029], [6.342, 9.119, 2.042], [4.724, 7.488, 2.036], [1.928, 10.234, 2.017], [3.598, 0.842, 2.015], [6.372, 3.599, 2.017], [4.704, 1.916, 2.021], [5.721, 5.489, 12.507], [8.372, 8.155, 12.558], [5.344, 0.043, 12.503], [8.187, 2.981, 12.611], [10.865, 5.653, 12.534], [2.665, 8.533, 12.577], [0.165, 11.002, 12.465], [2.829, 2.523, 12.589]], "held_atoms": [0, 1, 2, 3, 4, 5, 6, 7, 8, 9, 10, 11, 12, 13, 14, 15, 56, 57, 58, 59, 60, 61, 62, 63, 64, 65, 66, 67, 68, 69, 70, 71], "kicked_atoms": [51, 75], "direction_of_the_kick": [-0.159, -0.392, 0.906], "moves_of_over_0.2_Å_by_the_end_of_the_trial_at_8.49_eV": {"Ge 29": [-0.06, -0.15, 0.14], "Ge 35": [0.09, 0.02, 0.23], "Si 36": [-0.01, -0.13, 0.16], "Ge 40": [-0.06, -0.05, 0.2], "Si 42": [0.04, 0.07, 0.21], "Ge 43": [0.37, 0.13, 0.18], "Ge 44": [-0.15, -0.37, 0.09], "Ge 45": [-0.06, -0.17, 0.1], "Si 46": [0.03, -0.15, 0.15], "Si 48": [-0.49, 0.6, -0.06], "Ge 49": [0.06, -0.13, 0.21], "Si 50": [0.2, 0.07, 0.23], "Ge 51": [-2.2, -1.55, 4.38], "Si 52": [-0.06, -0.3, 0.15], "Ge 53": [-0.03, -0.15, 0.13], "Ge 55": [-0.06, -0.14, 0.2], "H 72": [-0.83, 1.0, -0.4], "H 73": [0.0, -0.12, 0.19], "H 74": [0.04, 0.07, 0.27], "H 75": [-3.58, -1.53, 4.1], "H 76": [0.05, -0.25, 0.13], "H 79": [-0.1, -0.13, 0.18]}}, "run_times": ["r²SCAN relaxation in VASP (80 atoms): 371 s on 32 vCPUs (AMD EPYC).", "single point in VASP (r²SCAN), 7 runs (78 to 80 atoms): 66 to 1,119 s each on 32 vCPUs (AMD EPYC, Intel Xeon).", "single points of a free atom or molecule in VASP, in several spin states (r²SCAN), 4 runs (2 atoms): 47 to 59 s each on 16 vCPUs (AMD EPYC, Intel Xeon).", "a leg of a r²SCAN trajectory in VASP, 7 runs (80 atoms): 3,161 to 4,838 s each on 32 vCPUs (AMD EPYC, Intel Xeon).", "single points in VASP (r²SCAN, r²SCAN+rVV10, PBEsol, RPBE), 2 runs (78 to 80 atoms): 171 to 597 s each on 32 vCPUs (AMD EPYC).", "single points of a free atom or molecule in VASP, in several spin states (r²SCAN, r²SCAN+rVV10, PBEsol, RPBE) (2 atoms): 66 s on 16 vCPUs (Intel Xeon).", "r²SCAN single point in VASP, with Bader's charges by critic2 (80 atoms): 160 s on 32 vCPUs (AMD EPYC).", "single points in VASP (r²SCAN, HSE06), 2 runs (78 to 80 atoms): 586 to 1,377 s each on 32 vCPUs (AMD EPYC).", "single points of a free atom or molecule in VASP, in several spin states (r²SCAN, HSE06) (2 atoms): 57 s on 16 vCPUs (AMD EPYC)."]}